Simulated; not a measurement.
{"formula": "Ca2AgSi3", "space_group": "Fddd", "property": "electric field gradients and quadrupole couplings", "method": {"name": "r²SCAN", "program": "dft", "known_error": "In our tests on 74 crystals, 83 quadrupole couplings of various elements lay typically 10% from the measured ones, and within 25% four times in five, though small ones can be far off."}, "notes": ["The gradients are for atoms at rest. Vzz is the tensor's principal value of largest size. A coupling is the size of eQVzz/h, for the isotope's tabulated quadrupole moment Q (Stone, IAEA, INDC(NDS)-0833, 2021). A site's number counts its element's sites in the structure's order."], "caution": "Some of these results are doubtful; see the notes after them.", "structure": {"origin_choice": 2, "cell": {"a": 8.289, "b": 14.36, "c": 17.317}, "sites": [["Ca", "16g", 0.125, 0.125, 0.0006], ["Ca", "16g", 0.125, 0.125, 0.5008], ["Ag", "16f", 0.125, 0.2918, 0.125], ["Si", "16f", 0.125, 0.4625, 0.125], ["Si", "32h", 0.1179, 0.2937, 0.8761]], "relaxed_in": "r²SCAN", "starting_structure": "a guess, made by putting other elements into another crystal's structure, and relaxing or resizing it with learned potentials"}, "values": {"sites": {"Ca1": {"Vzz_1e21_V_per_m2": 0.28, "asymmetry": 0.48, "Vzz_axis": "at 69° to its shortest bond (to Ag)", "isotope": "43Ca", "quadrupole_coupling_size_MHz": 0.281, "highest_NQR_line_MHz": 0.059}, "Ca2": {"Vzz_1e21_V_per_m2": -0.13, "asymmetry": 0.26, "Vzz_axis": "at 45° to its shortest bond (to Si)", "isotope": "43Ca", "quadrupole_coupling_size_MHz": 0.125, "highest_NQR_line_MHz": 0.027}, "Ag": {"Vzz_1e21_V_per_m2": 14.5, "asymmetry": 0.03}, "Si1": {"Vzz_1e21_V_per_m2": -1.33, "asymmetry": 0.54}, "Si2": {"Vzz_1e21_V_per_m2": -1.18, "asymmetry": 0.97}}}, "ground_state": {"method": "r²SCAN", "program": "dft", "energy_above_hull_meV_per_atom": 0, "magnetic_order": "none"}, "notes_on_the_results": {"notes": ["At Ag, Si1 and Si2, a coarser mesh of k-points may change the gradient by up to a quarter, or by 0.04 × 10²¹ V/m² where it is small.", "Where the asymmetry is near 1, Vzz's sign and axis say little."]}, "run_times": {"this_property": ["r²SCAN single point with electric field gradients, 2 runs (24 atoms): 23 s (192 k-points) and 38 s (8×8×8 k-mesh) on 16 vCPUs (Intel Xeon)."]}}